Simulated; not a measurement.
{"series": "A molecule breaks one of a surface atom's bonds (the etchant: HCl; the proton's relay: none; the surface: Si(100)-(2×1), with one H on each dimer atom; the site: 1; the bond: to *SiH (a dimer bond); the atom's end groups: H; the atom's bonds to the solid: 3)", "what_changes": "the dopant", "about": "These values are gathered from the members' own records, and the series may have further members that aren't given here. A pair of members is compared in the methods that have both. The methods disagree on it if two put it in opposite orders, each by more than any stated margin, and it's otherwise too close to tell if one is within that margin. Signs are counted likewise. A percentage is null where the mean size is within the margin. Agreement between methods doesn't show that they're right.", "quantities": [{"quantity": "the barrier from the lowest earlier minimum on the surface to the saddle, in eV", "methods_and_checks": ["Plane-wave PAW DFT on slabs in VASP 6.6.1, with no zero-point terms. A learned potential proposed the structures, r²SCAN+rVV10 converged them, and any other method is a single point on those. Where 17 saddles from the same search were set against experiments, mostly for small molecules on silicon and metals, r²SCAN+rVV10's energy from the gas was off by 0.38 eV on average (70% of their mean size), and too low in 16. Against seven measured activation energies of eliminations from silanes, halodisilanes and germanes in the gas, r²SCAN+rVV10 with zero-point terms was off by 0.18 eV on average (8%), and missed our mark on the changes between like reactions (0.28 eV off, or about 100% of their mean size). On those molecules ωB97M-V (7%) and CCSD(T) (5%) met our marks. The highest step of one atom's removal didn't predict the measured activation energies of eight whole etches of Si and SiO₂, and missed our mark. Three of those, all by halogens or their atoms, had a stage for which no path to a stable product was found, and the other five were off by 0.8 eV on average (about 80%). These checks, and any counts of repeated searches, are from calculations in our DFT code, another code. The quickest 26 of 28 steps that were searched afresh in both codes had the same sort of outcome, though in one a search found only a part of the path. Their r²SCAN+rVV10 barriers and other energies differed by a mean 0.018 eV (under 2%), and by at most 0.05 eV but for two reaction energies (0.13 and 0.28 eV), whose searches probably found different products. The other 2 weren't compared. RPBE has no dispersion term, so can put a state that dispersion binds, as it does a large adsorbed molecule, far too high. The methods' agreement is therefore also counted without it. One dopant atom in so small a slab is very heavy doping (about 2% of its Si atoms), with no depletion layer. Where its carrier leaves the band for the reacting site, the k-mesh is coarse: in our DFT code a finer one lowered two such barriers on B-doped Si by 0.09 eV (6%). "], "members": [{"member": "As", "note": "Its own record lists a doubt.", "r²SCAN+rVV10": 1.2, "HSE06-D3(BJ)": 1.3, "rev-vdW-DF2": 1.1, "RPBE": 1.29}, {"member": "P", "note": "Its own record lists a doubt.", "r²SCAN+rVV10": 1.29, "HSE06-D3(BJ)": 1.43, "rev-vdW-DF2": 1.19, "RPBE": 1.26}], "agreement": {"margin": 0.03, "all methods but RPBE": {"on_each_member's_sign": {"agree": 2, "disagree": 0}, "on_each_pair's_order": {"agree": 1, "disagree": 0}}, "all methods": {"on_each_member's_sign": {"agree": 2, "disagree": 0}, "on_each_pair's_order": {"agree": 0, "disagree": 0, "too_close_to_tell": 1}}, "HSE06-D3(BJ) against r²SCAN+rVV10": {"on_each_member's_sign": {"agree": 2, "disagree": 0}, "on_each_pair's_order": {"agree": 1, "disagree": 0}, "mean_difference": 0.12, "mean_absolute_difference_as_percent_of_the_mean_size": 9.6, "mean_absolute_difference_in_changes_between_members_as_percent_of_their_mean_size": 44.4}, "rev-vdW-DF2 against r²SCAN+rVV10": {"on_each_member's_sign": {"agree": 2, "disagree": 0}, "on_each_pair's_order": {"agree": 1, "disagree": 0}, "mean_difference": -0.1, "mean_absolute_difference_as_percent_of_the_mean_size": 8.0, "mean_absolute_difference_in_changes_between_members_as_percent_of_their_mean_size": 0.0}, "RPBE against r²SCAN+rVV10": {"on_each_member's_sign": {"agree": 2, "disagree": 0}, "on_each_pair's_order": {"agree": 0, "disagree": 0, "too_close_to_tell": 1}, "mean_difference": 0.03, "mean_absolute_difference_as_percent_of_the_mean_size": 4.8, "mean_absolute_difference_in_changes_between_members_as_percent_of_their_mean_size": 133.3}}}, {"quantity": "the largest rise on the whole way from the reactants to the products, any desorption included, in eV", "methods_and_checks": ["Plane-wave PAW DFT on slabs in VASP 6.6.1, with no zero-point terms. A learned potential proposed the structures, r²SCAN+rVV10 converged them, and any other method is a single point on those. Where 17 saddles from the same search were set against experiments, mostly for small molecules on silicon and metals, r²SCAN+rVV10's energy from the gas was off by 0.38 eV on average (70% of their mean size), and too low in 16. Against seven measured activation energies of eliminations from silanes, halodisilanes and germanes in the gas, r²SCAN+rVV10 with zero-point terms was off by 0.18 eV on average (8%), and missed our mark on the changes between like reactions (0.28 eV off, or about 100% of their mean size). On those molecules ωB97M-V (7%) and CCSD(T) (5%) met our marks. The highest step of one atom's removal didn't predict the measured activation energies of eight whole etches of Si and SiO₂, and missed our mark. Three of those, all by halogens or their atoms, had a stage for which no path to a stable product was found, and the other five were off by 0.8 eV on average (about 80%). These checks, and any counts of repeated searches, are from calculations in our DFT code, another code. The quickest 26 of 28 steps that were searched afresh in both codes had the same sort of outcome, though in one a search found only a part of the path. Their r²SCAN+rVV10 barriers and other energies differed by a mean 0.018 eV (under 2%), and by at most 0.05 eV but for two reaction energies (0.13 and 0.28 eV), whose searches probably found different products. The other 2 weren't compared. RPBE has no dispersion term, so can put a state that dispersion binds, as it does a large adsorbed molecule, far too high. The methods' agreement is therefore also counted without it. One dopant atom in so small a slab is very heavy doping (about 2% of its Si atoms), with no depletion layer. Where its carrier leaves the band for the reacting site, the k-mesh is coarse: in our DFT code a finer one lowered two such barriers on B-doped Si by 0.09 eV (6%). "], "members": [{"member": "As", "note": "Its own record lists a doubt.", "r²SCAN+rVV10": 1.2, "HSE06-D3(BJ)": 1.3, "rev-vdW-DF2": 1.1, "RPBE": 1.36}, {"member": "P", "note": "Its own record lists a doubt.", "r²SCAN+rVV10": 1.29, "HSE06-D3(BJ)": 1.43, "rev-vdW-DF2": 1.19, "RPBE": 1.41}], "agreement": {"margin": 0.03, "all methods but RPBE": {"on_each_member's_sign": {"agree": 2, "disagree": 0}, "on_each_pair's_order": {"agree": 1, "disagree": 0}}, "all methods": {"on_each_member's_sign": {"agree": 2, "disagree": 0}, "on_each_pair's_order": {"agree": 1, "disagree": 0}}, "HSE06-D3(BJ) against r²SCAN+rVV10": {"on_each_member's_sign": {"agree": 2, "disagree": 0}, "on_each_pair's_order": {"agree": 1, "disagree": 0}, "mean_difference": 0.12, "mean_absolute_difference_as_percent_of_the_mean_size": 9.6, "mean_absolute_difference_in_changes_between_members_as_percent_of_their_mean_size": 44.4}, "rev-vdW-DF2 against r²SCAN+rVV10": {"on_each_member's_sign": {"agree": 2, "disagree": 0}, "on_each_pair's_order": {"agree": 1, "disagree": 0}, "mean_difference": -0.1, "mean_absolute_difference_as_percent_of_the_mean_size": 8.0, "mean_absolute_difference_in_changes_between_members_as_percent_of_their_mean_size": 0.0}, "RPBE against r²SCAN+rVV10": {"on_each_member's_sign": {"agree": 2, "disagree": 0}, "on_each_pair's_order": {"agree": 1, "disagree": 0}, "mean_difference": 0.14, "mean_absolute_difference_as_percent_of_the_mean_size": 11.2, "mean_absolute_difference_in_changes_between_members_as_percent_of_their_mean_size": 44.4}}}, {"quantity": "the saddle's energy from the gas, in eV", "methods_and_checks": ["Plane-wave PAW DFT on slabs in VASP 6.6.1, with no zero-point terms. A learned potential proposed the structures, r²SCAN+rVV10 converged them, and any other method is a single point on those. Where 17 saddles from the same search were set against experiments, mostly for small molecules on silicon and metals, r²SCAN+rVV10's energy from the gas was off by 0.38 eV on average (70% of their mean size), and too low in 16. Against seven measured activation energies of eliminations from silanes, halodisilanes and germanes in the gas, r²SCAN+rVV10 with zero-point terms was off by 0.18 eV on average (8%), and missed our mark on the changes between like reactions (0.28 eV off, or about 100% of their mean size). On those molecules ωB97M-V (7%) and CCSD(T) (5%) met our marks. The highest step of one atom's removal didn't predict the measured activation energies of eight whole etches of Si and SiO₂, and missed our mark. Three of those, all by halogens or their atoms, had a stage for which no path to a stable product was found, and the other five were off by 0.8 eV on average (about 80%). These checks, and any counts of repeated searches, are from calculations in our DFT code, another code. The quickest 26 of 28 steps that were searched afresh in both codes had the same sort of outcome, though in one a search found only a part of the path. Their r²SCAN+rVV10 barriers and other energies differed by a mean 0.018 eV (under 2%), and by at most 0.05 eV but for two reaction energies (0.13 and 0.28 eV), whose searches probably found different products. The other 2 weren't compared. RPBE has no dispersion term, so can put a state that dispersion binds, as it does a large adsorbed molecule, far too high. The methods' agreement is therefore also counted without it. One dopant atom in so small a slab is very heavy doping (about 2% of its Si atoms), with no depletion layer. Where its carrier leaves the band for the reacting site, the k-mesh is coarse: in our DFT code a finer one lowered two such barriers on B-doped Si by 0.09 eV (6%). "], "members": [{"member": "As", "note": "Its own record lists a doubt.", "r²SCAN+rVV10": 1.05, "HSE06-D3(BJ)": 1.12, "rev-vdW-DF2": 0.95, "RPBE": 1.36}, {"member": "P", "note": "Its own record lists a doubt.", "r²SCAN+rVV10": 1.1, "HSE06-D3(BJ)": 1.19, "rev-vdW-DF2": 0.99, "RPBE": 1.41}], "agreement": {"margin": 0.03, "all methods but RPBE": {"on_each_member's_sign": {"agree": 2, "disagree": 0}, "on_each_pair's_order": {"agree": 1, "disagree": 0}}, "all methods": {"on_each_member's_sign": {"agree": 2, "disagree": 0}, "on_each_pair's_order": {"agree": 1, "disagree": 0}}, "HSE06-D3(BJ) against r²SCAN+rVV10": {"on_each_member's_sign": {"agree": 2, "disagree": 0}, "on_each_pair's_order": {"agree": 1, "disagree": 0}, "mean_difference": 0.08, "mean_absolute_difference_as_percent_of_the_mean_size": 7.4, "mean_absolute_difference_in_changes_between_members_as_percent_of_their_mean_size": 40.0}, "rev-vdW-DF2 against r²SCAN+rVV10": {"on_each_member's_sign": {"agree": 2, "disagree": 0}, "on_each_pair's_order": {"agree": 1, "disagree": 0}, "mean_difference": -0.105, "mean_absolute_difference_as_percent_of_the_mean_size": 9.8, "mean_absolute_difference_in_changes_between_members_as_percent_of_their_mean_size": 20.0}, "RPBE against r²SCAN+rVV10": {"on_each_member's_sign": {"agree": 2, "disagree": 0}, "on_each_pair's_order": {"agree": 1, "disagree": 0}, "mean_difference": 0.31, "mean_absolute_difference_as_percent_of_the_mean_size": 28.8, "mean_absolute_difference_in_changes_between_members_as_percent_of_their_mean_size": 0.0}}}, {"quantity": "the adsorption energy, in eV", "methods_and_checks": ["Plane-wave PAW DFT on slabs in VASP 6.6.1, with no zero-point terms. A learned potential proposed the structures, r²SCAN+rVV10 converged them, and any other method is a single point on those. Where 17 saddles from the same search were set against experiments, mostly for small molecules on silicon and metals, r²SCAN+rVV10's energy from the gas was off by 0.38 eV on average (70% of their mean size), and too low in 16. Against seven measured activation energies of eliminations from silanes, halodisilanes and germanes in the gas, r²SCAN+rVV10 with zero-point terms was off by 0.18 eV on average (8%), and missed our mark on the changes between like reactions (0.28 eV off, or about 100% of their mean size). On those molecules ωB97M-V (7%) and CCSD(T) (5%) met our marks. The highest step of one atom's removal didn't predict the measured activation energies of eight whole etches of Si and SiO₂, and missed our mark. Three of those, all by halogens or their atoms, had a stage for which no path to a stable product was found, and the other five were off by 0.8 eV on average (about 80%). These checks, and any counts of repeated searches, are from calculations in our DFT code, another code. The quickest 26 of 28 steps that were searched afresh in both codes had the same sort of outcome, though in one a search found only a part of the path. Their r²SCAN+rVV10 barriers and other energies differed by a mean 0.018 eV (under 2%), and by at most 0.05 eV but for two reaction energies (0.13 and 0.28 eV), whose searches probably found different products. The other 2 weren't compared. RPBE has no dispersion term, so can put a state that dispersion binds, as it does a large adsorbed molecule, far too high. The methods' agreement is therefore also counted without it. One dopant atom in so small a slab is very heavy doping (about 2% of its Si atoms), with no depletion layer. Where its carrier leaves the band for the reacting site, the k-mesh is coarse: in our DFT code a finer one lowered two such barriers on B-doped Si by 0.09 eV (6%). "], "members": [{"member": "As", "note": "Its own record lists a doubt.", "r²SCAN+rVV10": -0.15, "HSE06-D3(BJ)": -0.18, "rev-vdW-DF2": -0.15, "RPBE": 0.07}, {"member": "P", "note": "Its own record lists a doubt.", "r²SCAN+rVV10": -0.19, "HSE06-D3(BJ)": -0.24, "rev-vdW-DF2": -0.2, "RPBE": 0.15}], "agreement": {"margin": 0.03, "all methods but RPBE": {"on_each_member's_sign": {"agree": 2, "disagree": 0}, "on_each_pair's_order": {"agree": 1, "disagree": 0}}, "all methods": {"on_each_member's_sign": {"agree": 0, "disagree": 2}, "on_each_pair's_order": {"agree": 0, "disagree": 1}}, "HSE06-D3(BJ) against r²SCAN+rVV10": {"on_each_member's_sign": {"agree": 2, "disagree": 0}, "on_each_pair's_order": {"agree": 1, "disagree": 0}, "mean_difference": -0.04, "mean_absolute_difference_as_percent_of_the_mean_size": 23.5, "mean_absolute_difference_in_changes_between_members_as_percent_of_their_mean_size": 50.0}, "rev-vdW-DF2 against r²SCAN+rVV10": {"on_each_member's_sign": {"agree": 2, "disagree": 0}, "on_each_pair's_order": {"agree": 1, "disagree": 0}, "mean_difference": -0.005, "mean_absolute_difference_as_percent_of_the_mean_size": 2.9, "mean_absolute_difference_in_changes_between_members_as_percent_of_their_mean_size": 25.0}, "RPBE against r²SCAN+rVV10": {"on_each_member's_sign": {"agree": 0, "disagree": 2}, "on_each_pair's_order": {"agree": 0, "disagree": 1}, "mean_difference": 0.28, "mean_absolute_difference_as_percent_of_the_mean_size": 164.7, "mean_absolute_difference_in_changes_between_members_as_percent_of_their_mean_size": 300.0}}}, {"quantity": "the reaction energy, in eV", "methods_and_checks": ["Plane-wave PAW DFT on slabs in VASP 6.6.1, with no zero-point terms. A learned potential proposed the structures, r²SCAN+rVV10 converged them, and any other method is a single point on those. Where 17 saddles from the same search were set against experiments, mostly for small molecules on silicon and metals, r²SCAN+rVV10's energy from the gas was off by 0.38 eV on average (70% of their mean size), and too low in 16. Against seven measured activation energies of eliminations from silanes, halodisilanes and germanes in the gas, r²SCAN+rVV10 with zero-point terms was off by 0.18 eV on average (8%), and missed our mark on the changes between like reactions (0.28 eV off, or about 100% of their mean size). On those molecules ωB97M-V (7%) and CCSD(T) (5%) met our marks. The highest step of one atom's removal didn't predict the measured activation energies of eight whole etches of Si and SiO₂, and missed our mark. Three of those, all by halogens or their atoms, had a stage for which no path to a stable product was found, and the other five were off by 0.8 eV on average (about 80%). These checks, and any counts of repeated searches, are from calculations in our DFT code, another code. The quickest 26 of 28 steps that were searched afresh in both codes had the same sort of outcome, though in one a search found only a part of the path. Their r²SCAN+rVV10 barriers and other energies differed by a mean 0.018 eV (under 2%), and by at most 0.05 eV but for two reaction energies (0.13 and 0.28 eV), whose searches probably found different products. The other 2 weren't compared. RPBE has no dispersion term, so can put a state that dispersion binds, as it does a large adsorbed molecule, far too high. The methods' agreement is therefore also counted without it. One dopant atom in so small a slab is very heavy doping (about 2% of its Si atoms), with no depletion layer. Where its carrier leaves the band for the reacting site, the k-mesh is coarse: in our DFT code a finer one lowered two such barriers on B-doped Si by 0.09 eV (6%). "], "members": [{"member": "As", "note": "Its own record lists a doubt.", "r²SCAN+rVV10": -0.83, "HSE06-D3(BJ)": -0.81, "rev-vdW-DF2": -0.79, "RPBE": -0.31}, {"member": "P", "note": "Its own record lists a doubt.", "r²SCAN+rVV10": -0.78, "HSE06-D3(BJ)": -0.75, "rev-vdW-DF2": -0.73, "RPBE": -0.24}], "agreement": {"margin": 0.03, "all methods but RPBE": {"on_each_member's_sign": {"agree": 2, "disagree": 0}, "on_each_pair's_order": {"agree": 1, "disagree": 0}}, "all methods": {"on_each_member's_sign": {"agree": 2, "disagree": 0}, "on_each_pair's_order": {"agree": 1, "disagree": 0}}, "HSE06-D3(BJ) against r²SCAN+rVV10": {"on_each_member's_sign": {"agree": 2, "disagree": 0}, "on_each_pair's_order": {"agree": 1, "disagree": 0}, "mean_difference": 0.025, "mean_absolute_difference_as_percent_of_the_mean_size": 3.1, "mean_absolute_difference_in_changes_between_members_as_percent_of_their_mean_size": 20.0}, "rev-vdW-DF2 against r²SCAN+rVV10": {"on_each_member's_sign": {"agree": 2, "disagree": 0}, "on_each_pair's_order": {"agree": 1, "disagree": 0}, "mean_difference": 0.045, "mean_absolute_difference_as_percent_of_the_mean_size": 5.6, "mean_absolute_difference_in_changes_between_members_as_percent_of_their_mean_size": 20.0}, "RPBE against r²SCAN+rVV10": {"on_each_member's_sign": {"agree": 2, "disagree": 0}, "on_each_pair's_order": {"agree": 1, "disagree": 0}, "mean_difference": 0.53, "mean_absolute_difference_as_percent_of_the_mean_size": 65.8, "mean_absolute_difference_in_changes_between_members_as_percent_of_their_mean_size": 40.0}}}]}